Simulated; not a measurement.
{"formula": "Zr2AsTe2", "space_group": "R-3m", "property": "relaxed structure and formation energy", "method": {"name": "r²SCAN+rVV10", "program": "dft", "known_error": "On layered crystals in our tests, it missed measured formation enthalpies by 0.08 eV per atom and volumes by 1.9% on average. Its competing phases and elements may have used one too. Put on one zero, their energies agreed within 0.13 meV per atom in nine of ten, but about one magnetic run in fifty ended in another state."}, "notes": ["A learned potential took the relaxation's first steps, and DFT finished it. No distortion of lower symmetry was looked for, except any that an order of spins or orbitals brings, so the crystal may be unstable against one.", "The values with spin–orbit coupling rest on a further run, with no atom moved. All the others leave it out.", "The hull is built from a list of measured and predicted phases of these elements, in the same method. Most of those were relaxed by a learned potential and then loosely by DFT, which in a few left the potential's cell as it was.", "In our tests the cohesive energies of 22 transition metals missed by 0.4 eV per atom on average, and a compound carries its elements' errors in proportion.", "The states at the Fermi level are averaged over about 0.1 eV.", "The formation energy is relative to ω-Zr (lower in r²SCAN+rVV10 than its usual form), grey As and trigonal Te.", "Our list of phases has no other structure of this formula, so none was compared."], "structure": {"cell": {"a": 3.901, "c": 29.793}, "sites": [["Zr", "6c", 0, 0, 0.3845], ["As", "3a", 0, 0, 0], ["Te", "6c", 0, 0, 0.2207]], "relaxed_in": "r²SCAN+rVV10", "before_relaxation": {"source": "a calculated one from the Alexandria database", "space_group": "R-3m", "cell": {"a": 3.91, "c": 30.464}, "sites": [["Zr", "6c", 0, 0, 0.3836], ["As", "3a", 0, 0, 0], ["Te", "6c", 0, 0, 0.2219]]}}, "values": {"formation_energy_eV_per_atom": -1.193, "energy_above_hull_meV_per_atom": 0, "cohesive_energy_eV_per_atom": 5.2, "band_gap_eV": 0.0, "states_at_fermi_level_per_eV_per_atom": 0.34, "unenhanced_sommerfeld_coefficient_mJ_per_K2_per_mol_of_atoms": 0.8, "density_g_per_cm3": 6.5, "volume_Å3_per_atom": 26.18, "magnetic_order": "none", "formation_energy_with_spin_orbit_eV_per_atom": -1.191, "band_gap_with_spin_orbit_eV": 0.0, "states_at_fermi_level_with_spin_orbit_per_eV_per_atom": 0.35, "dimensions_of_bonding": 2, "is_polar": false, "nearest_neighbours_Å": {"Zr–As": 2.72, "Zr–Te": 2.9}, "neighbours": {"Zr": "3 As at 2.72 Å and 3 Te at 2.90 Å [ZrAs₃Te₃ octahedron, angles 84 to 92°]", "As": "6 Zr at 2.72 Å", "Te": "3 Zr at 2.90 Å"}, "shortest_distances_of_other_pairs_Å": {"Zr–Zr": 3.79}, "lowest_mixture_of_other_formulas": [{"formula": "ZrTe2", "space_group": "P-3m1", "share_of_atoms": 0.6, "formation_energy_eV_per_atom": -1.057, "structure_is_from": "the Materials Project"}, {"formula": "ZrAs", "space_group": "P6_3/mmc", "share_of_atoms": 0.4, "formation_energy_eV_per_atom": -1.352, "structure_is_from": "the Materials Project"}], "energy_above_that_mixture_meV_per_atom": -18}, "notes_on_the_results": {"notes": ["Through its 3 As and 3 Te, Zr shares edges with 9 Zr, and corners with 3 Zr (Zr–As–Zr 180°).", "The strongest bonds, judged by their lengths, form layers, and the shortest contact between those is Te–Te at 3.93 Å.", "No lower state came from starting with parallel spins."]}, "run_times": {"relaxation_and_ground_state": ["The learned potential PET-MAD, first guess at the structure, which DFT may not use (5 atoms): 19 s on 4 vCPUs (AMD EPYC).", "r²SCAN+rVV10 single point, 4 runs (5 atoms): from 10 s (338 k-points, light settings) to 13 s (338 k-points, spin-polarised, light settings) on 4 vCPUs (AMD EPYC), summing to 48 s.", "r²SCAN+rVV10 relaxation, 2 runs (5 atoms): 9 s (392 k-points, 7 steps) and 10 s (784 k-points, 4 steps) on 16 vCPUs (AMD EPYC).", "r²SCAN+rVV10 single point with band energies (5 atoms, 432 k-points, bands at 208 k-points): 10 s on 16 vCPUs (AMD EPYC).", "r²SCAN+rVV10 single point with density of states (5 atoms, 169 k-points, 1,352-point k-mesh for the density of states): 16 s on 4 vCPUs (AMD EPYC).", "r²SCAN+rVV10+SOC single point with density of states (5 atoms, 169 k-points, 1,352-point k-mesh for the density of states): 12 s on 16 vCPUs (AMD EPYC).", "Together these used 16 vCPU-minutes."]}}